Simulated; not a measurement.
{"formula": "Nd2GdAuO6", "space_group": "P-1", "property": "band gap", "method": {"name": "HSE06, without phonons or spin–orbit coupling", "program": "our DFT code", "known_error": "In our one test on a compound with trivalent Cu, Ag or Au, the mixed-valent AgO, HSE06's gap was a few tenths of an eV narrower than the measured one, though it often overstates other metals' gaps between d levels."}, "notes": ["Whether the gap is direct is judged in the zone of the magnetic cell, which is twice as large as the crystal's primitive cell and folds its bands.", "Real 4f levels can lie within the gap, and absorb light below it.", "HSE06 with spin–orbit coupling isn't set up here for magnets.", "Spin–orbit coupling, which is left out, may change this gap.", "The remaining notes are on the crystal's structure and ground state.", "Nd is calculated as trivalent, with its 4f electrons held in the core, so their moment and levels are left out. Its PAW file is pslibrary's, regenerated with an added f projector that was set by agreement with VASP.", "r²SCAN can choose the wrong magnetic order, or give one to a crystal that really has none."], "values": {"band_gap_eV": 3.44, "gap_type": "indirect", "least_direct_gap_eV": 3.51, "band_gap_with_spin_orbit_eV": null}, "structure": {"cell": {"a": 3.722, "b": 5.65, "c": 7.221, "alpha": 89.89, "beta": 77.57, "gamma": 89.02}, "sites": [["Nd", "2i", 0.3932, 0.5303, 0.2659], ["Gd", "1a", 0, 0, 0], ["Au", "1b", 0, 0, 0.5], ["O", "2i", 0.1224, 0.1942, 0.7089], ["O", "2i", 0.1579, 0.696, 0.6086], ["O", "2i", 0.4812, 0.2511, 0.024]], "relaxed_in": "r²SCAN", "starting_structure": "a calculated one from the Open Quantum Materials Database"}, "ground_state": {"method": "r²SCAN", "program": "our DFT code", "energy_above_hull_meV_per_atom": 1, "band_gap_eV": 2.2, "magnetic_order_without_the_4f_moments_of_Nd": "antiferromagnetic"}, "notes_on_the_results": {"notes": ["In hindsight, the test on AgO probably shows no error of HSE06's."]}, "run_times": {"this_property": ["Our DFT code, HSE06 single point with band energies (20 atoms, 3×3×3 k-mesh, bands at 7 k-points, spin-polarised): 11 min on 16 vCPUs (Intel Xeon)."]}}